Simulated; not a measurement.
{"formula": "Ag2PbSiF8", "space_group": "P2/m", "property": "band gap", "method": {"name": "HSE06, without phonons or spin–orbit coupling, but for the values that name the coupling", "program": "dft", "known_error": "In our tests on ten halides of Tl or Pb, HSE06 without spin–orbit coupling missed the measured gap by 0.3 eV on average, either way."}, "notes": ["The change that spin–orbit coupling makes to the gap is from HSE06 made self-consistent with it.", "In our tests on five halides of Tl or Pb, HSE06's gap with the coupling was 0.4 to 1.0 eV narrower than the measured one.", "Coordinates of k are in the reciprocal axes of the conventional cell."], "values": {"band_gap_eV": 3.79, "gap_type": "indirect", "valence_top_at": "Γ", "conduction_bottom_at": "zone-boundary point k = (0, 0, 0.5)", "least_direct_gap_eV": 3.87, "least_direct_gap_at": "zone-boundary point k = (0, 0, 0.5)", "band_gap_with_spin_orbit_eV": 3.55, "least_direct_gap_with_spin_orbit_eV": 3.62}, "structure": {"cell": {"a": 4.373, "b": 7.19, "c": 5.488, "beta": 97.59}, "sites": [["Ag", "2i", 0, 0.2631, 0], ["Pb", "1g", 0.5, 0, 0.5], ["Si", "1h", 0.5, 0.5, 0.5], ["F", "2m", -0.021, 0, 0.2547], ["F", "2n", 0.1654, 0.5, 0.3115], ["F", "4o", 0.3741, 0.3287, 0.678]], "relaxed_in": "r²SCAN", "starting_structure": "a calculated one from the Alexandria database"}, "ground_state": {"method": "r²SCAN", "program": "dft", "energy_above_hull_meV_per_atom": 55, "band_gap_eV": 2.38, "band_gap_with_spin_orbit_eV": 2.15, "magnetic_order": "none"}, "run_times": {"this_property": ["HSE06 single point with band energies, 2 runs (12 atoms): 7 s (24 k-points, bands at 1 k-point) and 22 s (72 k-points, bands at 4 k-points) on 16 vCPUs (Intel Xeon).", "HSE06+SOC single point with band energies (12 atoms, 24 k-points, bands at 1 k-point): 64 s on 16 vCPUs (Intel Xeon).", "Together these used 25 vCPU-minutes."]}}